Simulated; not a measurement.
{"material": "amorphous Dy₀.₈Si₀.₂O₁.₆ on SiGe", "family": "amorphous insulators on silicon, germanium and other cubic channels", "design": {"channel": "SiGe", "host": "Dy", "guest": "Si", "share": 0.2, "nitrogen": 0}, "what": "one cell of amorphous Dy₀.₈Si₀.₂O₁.₆", "formula": "Dy32O64Si8", "method": "Quenched from the melt with the learned potential PET-MAD, which also gave the vibrations, and relaxed with its cell in r²SCAN (our DFT code). The gap with vibrations is from one snapshot, so its difference from the gap at rest is noisy. A gap is at Γ. It passes over one filled level for every 20 anions, and up to as many empty ones that are spread over fewer than ten atoms. The optical permittivity is from r²SCAN in VASP.", "check_against_measurements": {"summary": "This method failed its check, against internal photoemission from one group on 12 channels and photoemission from seven groups on silicon. Between channels, a change in the insulator's conduction edge over the channel's valence edge was 0.68 eV off (root mean square), where 0.5 was allowed and predicting no change gives 0.70. A change of insulator was 0.69 eV off for electrons, against 0.64, and 0.87 for holes, against 0.92. Without silica, both were about twice as far off as predicting no change. Against internal photoemission, the conduction edges of insulators other than silica lay 0.5 eV too low on silicon, on average, and 0.5 eV too high on germanium. Barriers for holes were 0.7 eV too high on average, and Al₂O₃'s and HfO₂'s on silicon 0.9 to 2.3 eV too high. Nine of the alloy channels weren't compared, SiGe among them. The channel's gap, which the barrier for electrons subtracts, is unchecked, as are the density, the permittivity and the bonds.", "properties": {}}, "known_limit": "Where our DFT code holds a lanthanide's 4f shell in the core, it uses pslibrary's PAW files with an added f projector. That projector was set by agreement with VASP, so a repeat in VASP isn't wholly independent.", "caveats": ["The learned potential treated Dy as Y. DFT has Dy with its 4f shell in the core, so the edges leave out any 4f levels.", "By our own rule, a cell is partly crystallised if its cations' strongest Bragg peak is over half a perfect crystal's. Glassy ones have 0.15 to 0.4 of it, and some lie between.", "The hybrid's gaps of these glasses can miss those of real films by about 2 eV either way. Silica's is 9.9 eV against a measured 8.9 (Afanas'ev and Stesmans, 2000)."], "quench_ps": 14.4, "partly_crystallised": false, "density_g_cm3": 7.158, "optical_permittivity_zz": 3.486, "gap_ev": {"r2scan": 3.804, "hse06": 4.826, "dielectric_dependent_pbe0": 5.887, "dielectric_dependent_pbe0_with_vibrations": 5.943}, "cations": {"Dy": {"anions_around": 6.281, "median_bond_angstrom": 2.289}, "Si": {"anions_around": 4.0, "median_bond_angstrom": 1.637}}, "largest_force_left_ev_angstrom": 0.036, "structure_from_learned_potential": {"lattice_angstrom": [[11.528, 0.0, 0.0], [0.0, 11.528, 0.0], [0.0, 0.0, 11.528]], "sites_fractional": [["O", 0.5319, 0.3076, 0.6628], ["Dy", 0.5069, 0.3521, 0.3185], ["Dy", 0.5052, 0.6175, 0.514], ["O", 0.6855, 0.7813, 0.7703], ["Dy", 0.3128, 0.8589, 0.3556], ["O", 0.9615, 0.5543, 0.6378], ["O", 0.0735, 0.574, 0.3051], ["Dy", 0.2456, 0.1612, 0.3883], ["O", 0.0488, 0.1753, 0.7148], ["O", 0.8661, 0.9316, 0.5945], ["Dy", 0.4742, 0.4421, 0.7869], ["O", 0.6572, 0.6025, 0.3825], ["O", 0.4624, 0.7604, 0.7298], ["O", 0.6702, 0.3697, 0.4256], ["Si", 0.0978, 0.535, 0.6689], ["Dy", 0.5716, 0.9922, 0.1488], ["O", 0.0429, 0.4138, 0.8937], ["O", 0.8204, 0.2651, 0.2273], ["Dy", 0.2699, 0.0815, 0.0232], ["O", 0.528, 0.7961, 0.9412], ["O", 0.6476, 0.0913, 0.5335], ["Dy", 0.785, 0.8259, 0.9673], ["O", 0.0318, 0.947, 0.7525], ["Si", 0.9115, 0.3711, 0.9137], ["O", 0.7507, 0.164, 0.7554], ["O", 0.8285, 0.6359, 0.9338], ["O", 0.8614, 0.4332, 0.0376], ["O", 0.0884, 0.0929, 0.4832], ["O", 0.6871, 0.5884, 0.1064], ["O", 0.4737, 0.058, 0.9989], ["Dy", 0.8038, 0.6053, 0.7484], ["Dy", 0.2027, 0.5218, 0.9481], ["Dy", 0.3553, 0.7485, 0.0737], ["O", 0.4096, 0.4876, 0.421], ["O", 0.2735, 0.2114, 0.6244], ["O", 0.3758, 0.742, 0.4872], ["O", 0.2773, 0.8957, 0.9864], ["Dy", 0.9868, 0.9412, 0.41], ["O", 0.0447, 0.2522, 0.1828], ["Dy", 0.1882, 0.2676, 0.8093], ["Si", 0.6943, 0.2356, 0.1706], ["O", 0.2729, 0.7009, 0.2403], ["O", 0.3842, 0.5839, 0.9806], ["O", 0.2642, 0.1988, 0.1984], ["O", 0.5514, 0.3378, 0.9255], ["Dy", 0.606, 0.1631, 0.8956], ["Dy", 0.2636, 0.5219, 0.2946], ["O", 0.5968, 0.5882, 0.8308], ["Si", 0.5638, 0.7261, 0.8215], ["Dy", 0.0644, 0.7399, 0.1885], ["Dy", 0.4663, 0.1397, 0.5823], ["O", 0.6167, 0.1581, 0.2661], ["Dy", 0.7013, 0.9812, 0.6897], ["Dy", 0.9285, 0.1142, 0.1228], ["O", 0.7107, 0.1414, 0.0664], ["Dy", 0.2853, 0.7105, 0.6554], ["O", 0.9182, 0.7606, 0.7559], ["O", 0.3011, 0.4096, 0.828], ["Dy", 0.7262, 0.3151, 0.6509], ["Si", 0.8144, 0.566, 0.0513], ["O", 0.8248, 0.408, 0.8062], ["O", 0.1649, 0.43, 0.1472], ["O", 0.2756, 0.0917, 0.8337], ["O", 0.8587, 0.264, 0.5266], ["Dy", 0.9969, 0.6383, 0.4623], ["Dy", 0.0404, 0.2665, 0.5515], ["O", 0.3976, 0.5441, 0.6449], ["O", 0.428, 0.8938, 0.2103], ["Dy", 0.7635, 0.1619, 0.4014], ["O", 0.9124, 0.7682, 0.3447], ["O", 0.0607, 0.0428, 0.9909], ["Dy", 0.5302, 0.4806, 0.0522], ["Dy", 0.0998, 0.8552, 0.9194], ["Si", 0.9637, 0.8564, 0.6664], ["Dy", 0.9257, 0.0962, 0.831], ["Dy", 0.1887, 0.0335, 0.6534], ["Dy", 0.3067, 0.3908, 0.5568], ["O", 0.1733, 0.3412, 0.4194], ["O", 0.3263, 0.0127, 0.4887], ["O", 0.9565, 0.8345, 0.0483], ["O", 0.8987, 0.61, 0.1569], ["Dy", 0.4046, 0.9312, 0.8381], ["O", 0.1294, 0.3984, 0.6638], ["O", 0.715, 0.523, 0.5846], ["Dy", 0.7575, 0.7121, 0.254], ["O", 0.8782, 0.0469, 0.3], ["O", 0.1615, 0.696, 0.0246], ["O", 0.7019, 0.8542, 0.1437], ["O", 0.1535, 0.6113, 0.7736], ["Dy", 0.9638, 0.4301, 0.231], ["O", 0.2011, 0.2618, 0.0006], ["O", 0.4074, 0.2464, 0.4333], ["O", 0.411, 0.4531, 0.1925], ["O", 0.9081, 0.2365, 0.9547], ["Si", 0.1733, 0.2889, 0.1342], ["O", 0.5283, 0.0432, 0.7474], ["O", 0.7773, 0.9821, 0.8753], ["Si", 0.7315, 0.4954, 0.4443], ["O", 0.1665, 0.5829, 0.5499], ["O", 0.0507, 0.8109, 0.5623], ["O", 0.8624, 0.5038, 0.3919], ["O", 0.6222, 0.3516, 0.1579], ["O", 0.252, 0.873, 0.7386], ["O", 0.131, 0.8932, 0.2979]]}, "structure_after_r2scan": {"lattice_angstrom": [[11.077, 0.067, -0.252], [0.067, 11.594, -0.19], [-0.252, -0.19, 11.658]], "sites_fractional": [["O", 0.5234, 0.3162, 0.6321], ["Dy", 0.4785, 0.3354, 0.2968], ["Dy", 0.507, 0.6086, 0.5193], ["O", 0.7067, 0.7753, 0.7528], ["Dy", 0.3044, 0.8727, 0.3574], ["O", 0.9673, 0.5477, 0.6408], ["O", 0.0748, 0.5832, 0.3112], ["Dy", 0.2147, 0.1621, 0.3737], ["O", 0.0544, 0.1864, 0.7327], ["O", 0.8739, 0.9097, 0.599], ["Dy", 0.481, 0.4374, 0.7723], ["O", 0.657, 0.6002, 0.3867], ["O", 0.4825, 0.747, 0.6812], ["O", 0.659, 0.3672, 0.3959], ["Si", 0.1113, 0.5334, 0.6691], ["Dy", 0.5613, 0.0027, 0.1604], ["O", 0.0624, 0.4105, 0.9049], ["O", 0.8225, 0.2739, 0.2254], ["Dy", 0.2681, 0.0678, 0.0267], ["O", 0.5427, 0.7992, 0.9029], ["O", 0.6469, 0.072, 0.5223], ["Dy", 0.7527, 0.828, 0.9732], ["O", 0.0488, 0.9478, 0.7561], ["Si", 0.9254, 0.3715, 0.9233], ["O", 0.7654, 0.1499, 0.7488], ["O", 0.8285, 0.643, 0.942], ["O", 0.876, 0.4397, 0.0421], ["O", 0.0683, 0.1005, 0.4973], ["O", 0.675, 0.5772, 0.0954], ["O", 0.4817, 0.0498, 0.9975], ["Dy", 0.8177, 0.6037, 0.753], ["Dy", 0.2067, 0.5408, 0.9473], ["Dy", 0.3437, 0.7691, 0.0764], ["O", 0.4078, 0.4776, 0.4144], ["O", 0.2881, 0.2161, 0.6452], ["O", 0.3617, 0.7234, 0.4605], ["O", 0.2652, 0.888, 0.9585], ["Dy", 0.9677, 0.9442, 0.422], ["O", 0.0686, 0.23, 0.2036], ["Dy", 0.2118, 0.2736, 0.8248], ["Si", 0.6926, 0.234, 0.1694], ["O", 0.2613, 0.724, 0.2335], ["O", 0.3865, 0.6152, 0.9871], ["O", 0.3017, 0.2261, 0.2075], ["O", 0.6089, 0.3259, 0.867], ["Dy", 0.6311, 0.1453, 0.8986], ["Dy", 0.2721, 0.5524, 0.2952], ["O", 0.6059, 0.586, 0.8046], ["Si", 0.5764, 0.7232, 0.7876], ["Dy", 0.0478, 0.7481, 0.2], ["Dy", 0.4627, 0.1379, 0.5726], ["O", 0.6102, 0.1669, 0.2647], ["Dy", 0.7059, 0.9758, 0.6817], ["Dy", 0.9281, 0.1045, 0.1357], ["O", 0.7214, 0.1251, 0.0804], ["Dy", 0.2809, 0.7183, 0.6337], ["O", 0.9487, 0.7575, 0.771], ["O", 0.3464, 0.405, 0.8943], ["Dy", 0.7201, 0.3181, 0.6856], ["Si", 0.812, 0.5673, 0.0527], ["O", 0.8428, 0.4157, 0.8134], ["O", 0.1593, 0.4266, 0.1598], ["O", 0.278, 0.0923, 0.8441], ["O", 0.8395, 0.2772, 0.5455], ["Dy", 0.9893, 0.6341, 0.465], ["Dy", 0.0284, 0.2753, 0.5721], ["O", 0.3883, 0.5375, 0.641], ["O", 0.3883, 0.9343, 0.2004], ["Dy", 0.7512, 0.1762, 0.4107], ["O", 0.8996, 0.769, 0.352], ["O", 0.0567, 0.0322, 0.0024], ["Dy", 0.5078, 0.4723, 0.0356], ["Dy", 0.067, 0.846, 0.9316], ["Si", 0.983, 0.8474, 0.6744], ["Dy", 0.94, 0.095, 0.8416], ["Dy", 0.191, 0.0479, 0.6532], ["Dy", 0.308, 0.3825, 0.5434], ["O", 0.1432, 0.3304, 0.4307], ["O", 0.3128, 0.0245, 0.4798], ["O", 0.9306, 0.845, 0.0688], ["O", 0.8889, 0.6141, 0.1676], ["Dy", 0.4096, 0.9383, 0.8312], ["O", 0.1523, 0.4004, 0.6803], ["O", 0.7122, 0.5107, 0.5809], ["Dy", 0.7382, 0.7049, 0.255], ["O", 0.8657, 0.0535, 0.3089], ["O", 0.144, 0.7024, 0.0328], ["O", 0.6644, 0.8433, 0.1471], ["O", 0.1722, 0.6151, 0.7717], ["Dy", 0.9714, 0.4244, 0.2409], ["O", 0.1944, 0.2445, 0.0115], ["O", 0.3876, 0.2412, 0.4282], ["O", 0.4063, 0.4713, 0.1836], ["O", 0.9104, 0.2392, 0.9612], ["Si", 0.1854, 0.2885, 0.142], ["O", 0.534, 0.0483, 0.7442], ["O", 0.7759, 0.982, 0.8806], ["Si", 0.7281, 0.4834, 0.4415], ["O", 0.1658, 0.571, 0.5461], ["O", 0.0695, 0.7966, 0.5725], ["O", 0.8659, 0.4905, 0.3962], ["O", 0.598, 0.328, 0.1257], ["O", 0.2868, 0.8923, 0.6935], ["O", 0.1146, 0.9079, 0.308]]}, "run_times": ["r²SCAN and HSE06 on the channel's crystal in our DFT code (8 atoms): 40 s on 16 vCPUs (AMD EPYC).", "melt, quench and vibrations of the glass with PET-MAD, 6 runs (104 atoms): 2,718 to 3,386 s each on 4 vCPUs (AMD EPYC).", "r²SCAN relaxation of the glass in our DFT code, 6 runs (104 atoms): 102 to 587 s each on 16 vCPUs (AMD EPYC, Intel Xeon).", "levels of the glass in our DFT code, once with HSE06 and twice with dielectric-dependent PBE0, 6 runs (104 atoms): 257 to 673 s each on 16 vCPUs (AMD EPYC, Intel Xeon).", "melt and quench of the insulator on the channel with PET-MAD, 10 runs (221 atoms): 556 to 2,001 s each on 16 vCPUs (AMD EPYC, Intel Xeon).", "r²SCAN relaxation of the stack in our DFT code, 10 runs (221 atoms): 196 to 421 s each on 16 vCPUs (AMD EPYC, Intel Xeon)."]}